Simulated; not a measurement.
{"formula": "RuSi0.5Sc0.5", "space_group": "Pm-3m", "property": "random alloy", "of": {"alloy": "RuSi1-xScx", "x": 0.5}, "method": {"name": "r²SCAN on a special quasirandom cell of 60 atoms, at 0 K and without the entropy of mixing", "program": "The DFT code, and icet 4.0 for the arrangement", "known_error": "We have no test on such alloys, and in our tests on eight alloys of two metals, the mixing energy missed the measured or fitted one by 17 meV per atom on average, and by 48 in Cu–Au."}, "notes": ["Neither end member was found to have moments, and the cell was calculated without spin.", "The distances are means over each shared site's 8 nearest atoms."], "values": {"mixing_energy_meV_per_atom": -98.6, "interaction_parameter_eV_per_shared_site": -0.789, "formation_energy_eV_per_atom": -0.703, "density_g_per_cm3": 8.05, "volume_Å3_per_atom": 14.19, "volume_above_vegards_law_percent": -0.3, "mean_nearest_neighbour_distances_Å": {"Ru–Si": 2.59, "Ru–Sc": 2.7}}, "structure": {"cell": {"a": 3.05}, "sites": [["Ru", "1a", 0, 0, 0], [{"Si": 0.5, "Sc": 0.5}, "1b", 0.5, 0.5, 0.5]], "relaxed_in": "r²SCAN", "starting_structure": "one between the relaxed RuSi and ScRu, both begun in the structure of RuSi, which is a calculated one from the Materials Project"}, "ground_state": {"method": "r²SCAN", "program": "dft", "energy_above_hull_meV_per_atom": 47}, "notes_on_the_results": {"notes": ["Among measured and predicted phases the hull is of Sc2Ru5Si3 (P4/mbm), ScRu2 (P6_3/mmc) and ScRuSi (P-62m), and lies 146 meV per atom below the end members in this structure, from which the mixing energy is taken.", "The mixing energy takes the end members on the cell's own k-points, and would be −99.1 meV per atom with them on their usual meshes. In our tests on small cells of metals, the k-points left errors of up to 4 meV per atom in the mixing energy.", "The structure is the supercell's average, in RuSi's symmetry, and the atoms lie up to 0.28 Å from its sites. A learned potential took the relaxation's first steps, and DFT finished it.", "The formation energy is relative to hcp Ru, hcp Sc (ferromagnetic in r²SCAN, unlike the real metal; the moments lower that metal by about 40 meV per Sc atom) and diamond Si.", "Another structure of this formula, one built by analogy with a form of ScRu₂Sn, in space group Fm-3m, is level with the crystal, and has nearly the same volume."]}, "run_times": {"this_property": ["r²SCAN single point, 16 runs: from 3 s (2 atoms, 500 k-points, spin-polarised) to 30 s (2 atoms, 3,600 k-points) on 4 vCPUs (AMD EPYC), summing to 2.2 min.", "r²SCAN single point (60 atoms, 120 k-points): 3.9 min on 16 vCPUs (AMD EPYC).", "r²SCAN relaxation, 7 runs (2 atoms): from 5 s (3,456 k-points, 4 steps) to 16 s (6,912 k-points, 4 steps) on 4 vCPUs, summing to 56 s.", "r²SCAN relaxation (60 atoms, 60 k-points, 6 steps): 4.8 min on 16 vCPUs (AMD EPYC).", "r²SCAN single point with band energies, 2 runs (2 atoms): 5 s (2,048 k-points, bands at 288 k-points) and 7 s (1,372 k-points, bands at 231 k-points) on 4 vCPUs (AMD EPYC).", "The learned potential PET-MAD, first guess at the structure, which DFT may not use (2 atoms): 11 s on 4 vCPUs (AMD EPYC).", "The learned potential PET-MAD, relaxations of the shaken end members, with the choice of their supercell (60 atoms): 25 s on 4 vCPUs (Intel Xeon).", "icet and the learned potential PET-MAD, search for a special quasirandom structure, and its relaxation to start DFT from (60 atoms): 25 s on 4 vCPUs (Intel Xeon).", "Together these used 2.6 vCPU-hours.", "Its runs, timed or not, include those on its pure end members."]}}